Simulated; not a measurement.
{"formula": "MgPtGa5", "space_group": "P4/mmm", "property": "electric field gradients and quadrupole couplings", "method": {"name": "r²SCAN", "program": "dft", "known_error": "These runs use's own PAW data, which differ from the ground state's."}, "notes": ["The gradients are for atoms at rest. Vzz is the tensor's principal value of largest size. A coupling is the size of eQVzz/h, for the isotope's tabulated quadrupole moment Q (Stone, IAEA, INDC(NDS)-0833, 2021). A site's number counts its element's sites in the structure's order.", "Spin–orbit coupling is left out, which can move the gradients at and beside Pt. In our tests it moved some heavy elements' by next to nothing, and Bi's in Bi₂Se₃ by over half.", "We haven't compared a gradient at Pt with measurement, so the known error doesn't cover it."], "caution": "Some of these results are doubtful; see the notes after them.", "structure": {"cell": {"a": 4.409, "c": 6.332}, "sites": [["Mg", "1a", 0, 0, 0], ["Pt", "1b", 0, 0, 0.5], ["Ga", "1c", 0.5, 0.5, 0], ["Ga", "4i", 0, 0.5, 0.2825]], "relaxed_in": "r²SCAN", "starting_structure": "a calculated one from the Alexandria database"}, "values": {"sites": {"Mg": {"Vzz_1e21_V_per_m2": -0.1, "asymmetry": 0.0, "isotope": "25Mg", "quadrupole_coupling_size_MHz": 0.46, "highest_NQR_line_MHz": 0.138}, "Pt": {"Vzz_1e21_V_per_m2": 5.7, "asymmetry": 0.0, "Vzz_axis": "along c"}, "Ga1": {"Vzz_1e21_V_per_m2": -2.41, "asymmetry": 0.0, "isotope": "69Ga", "quadrupole_coupling_size_MHz": 9.98, "highest_NQR_line_MHz": 4.99}, "Ga2": {"Vzz_1e21_V_per_m2": 9.2, "asymmetry": 0.55, "isotope": "69Ga", "quadrupole_coupling_size_MHz": 38.0, "highest_NQR_line_MHz": 19.9}}}, "ground_state": {"method": "r²SCAN", "program": "dft", "energy_above_hull_meV_per_atom": 107, "magnetic_order": "none"}, "notes_on_the_results": {"notes": ["By Löwdin's projections in the DFT code, Pt's d orbitals hold 8.98 electrons, and dxy + dx²−y² − (dxz + dyz)/2 − dz² is −0.07, with z along the axis of Vzz. These counts move charge from anions to cations, so they compare only between sites with like neighbours, and to about 0.03 electron. A positive imbalance makes Vzz more positive, but uneven p orbitals, which aren't counted, often outweigh it.", "The gradient at Pt is what is left of large parts that cancel.", "At Mg, Ga1 and Ga2, a coarser mesh of k-points may change the gradient by up to a quarter, or by 0.04 × 10²¹ V/m² where it is small."]}, "run_times": {"this_property": ["r²SCAN single point with electric field gradients (7 atoms, 3,042 k-points): 29 s on 4 vCPUs (Intel Xeon).", "r²SCAN single point with electric field gradients on a coarser k-mesh as a check (7 atoms, 1,400 k-points): 21 s on 4 vCPUs (Intel Xeon).", "r²SCAN single point (7 atoms, 720 k-points): 18 s on 4 vCPUs (AMD EPYC).", "Together these used 4.5 vCPU-minutes."]}}